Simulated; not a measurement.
{"formula": "C3H5F5N2O2V2", "space_group": "P2_1", "property": "refractive index and optical absorption", "method": {"name": "r²SCAN+rVV10 by independent particles, moved to HSE06's gap, without excitons, local fields, phonons or spin–orbit coupling", "program": "dft", "known_error": "We have no test on magnets, and in our tests on 54 other crystals with direct gaps over 1.2 eV, it missed the refractive index measured below the gap by 3% on average."}, "notes": ["The onsets share the error of HSE06's gap. In our tests on seven magnetic oxides of Ti or V, HSE06's gap was 0.9 to 2.2 eV wider than the measured one.", "Coordinates of k are in the reciprocal axes of the conventional cell.", "The remaining notes are on the crystal's structure and ground state.", "Without a U, the gap in r²SCAN+rVV10 of a compound with moments on an open d shell can be several times too narrow.", "r²SCAN+rVV10 can choose the wrong magnetic order, or give one to a crystal that really has none."], "caution": "Some of these results are doubtful; see the notes after them.", "values": {"refractive_index_at_long_wavelengths": 1.65, "electronic_permittivity": 2.72, "refractive_index_at_589_nm": 1.67, "refractive_index_at_589_nm_by_polarisation": {"at 41° from a": 1.53, "at 14° from c": 1.65, "along b": 1.81}, "birefringence_at_long_wavelengths": 0.266, "birefringence_at_589_nm": 0.279, "abbe_number": 48, "onset_of_direct_absorption_at_1_per_μm_eV": 4.46, "onset_above_band_gap_eV": 0.08, "onset_of_direct_absorption_at_10_per_μm_eV": 7.37, "direct_absorption_at_589_nm_per_μm": 0, "efficiency_of_an_ideal_solar_cell_0.5_μm_thick_by_direct_absorption_percent": 0.0}, "structure": {"cell": {"a": 7.009, "b": 17.201, "c": 7.254, "beta": 117.31}, "sites": [["V", "2a", 0.0669, -0.0039, 0.3483], ["V", "2a", 0.1387, 0.6001, 0.4124], ["V", "2a", 0.3381, 0.0976, 0.0751], ["V", "2a", 0.4139, 0.5, 0.1387], ["C", "2a", 0.1098, 0.8627, 0.8176], ["C", "2a", 0.1703, 0.748, 0.9719], ["C", "2a", 0.1804, 0.8139, 0.7142], ["C", "2a", 0.3109, 0.282, 0.7402], ["C", "2a", 0.3834, 0.2865, 0.4739], ["C", "2a", 0.4342, 0.3567, 0.5708], ["O", "2a", 0.0569, 0.9083, 0.2737], ["O", "2a", 0.1291, 0.6889, 0.3474], ["O", "2a", 0.2512, 0.1826, 0.0798], ["O", "2a", 0.327, 0.4142, 0.1284], ["N", "2a", 0.1049, 0.8203, 0.9758], ["N", "2a", 0.2163, 0.7432, 0.8137], ["N", "2a", 0.3083, 0.2413, 0.583], ["N", "2a", 0.3882, 0.352, 0.7348], ["H", "2a", 0.0646, 0.8428, 0.0842], ["H", "2a", 0.0642, 0.923, 0.7926], ["H", "2a", 0.1831, 0.7021, 0.0776], ["H", "2a", 0.204, 0.8228, 0.5792], ["H", "2a", 0.2682, 0.6937, 0.7736], ["H", "2a", 0.2488, 0.186, 0.5473], ["H", "2a", 0.2604, 0.2614, 0.8513], ["H", "2a", 0.3874, 0.2655, 0.3361], ["H", "2a", 0.4112, 0.3968, 0.8347], ["H", "2a", 0.4945, 0.4093, 0.5365], ["F", "2a", 0.061, 0.1095, 0.4679], ["F", "2a", 0.0807, 0.0561, 0.8442], ["F", "2a", 0.1291, 0.4902, 0.534], ["F", "2a", 0.1543, 0.542, 0.9061], ["F", "2a", 0.2733, 0.0414, 0.2713], ["F", "2a", 0.3427, 0.5549, 0.333], ["F", "2a", 0.3014, 0.9848, 0.6281], ["F", "2a", 0.3725, 0.6137, 0.6962], ["F", "2a", 0.4642, 0.9866, 0.0514], ["F", "2a", 0.4613, 0.1123, 0.8893]], "relaxed_in": "r²SCAN+rVV10", "starting_structure": "a measured one from the Crystallography Open Database"}, "ground_state": {"method": "r²SCAN+rVV10", "program": "dft", "energy_above_hull_meV_per_atom": 121, "magnetic_order": "ferrimagnetic"}, "notes_on_the_results": {"notes": ["Every transition is moved up by 2.38 eV, which makes the least direct gap 4.44 eV, as in HSE06. The band gap in HSE06 is 4.38 eV, and without a phonon or the flip of a spin nothing is absorbed between the two.", "The transition across r²SCAN+rVV10's least direct gap, at the zone-boundary point k = (0.5, 0, 0), is forbidden or nearly so: its Kane energy 2|p|²/m is under 0.01 eV. The first transition at that point whose mean Kane energy is 1 eV or more lies 2.96 eV higher.", "Some polarisation reaches 1 per μm at 4.44 eV, and each has done so by 5.10 eV. But they don't all reach it at once until 5.55 eV.", "Up to 11 eV, the mean ε₂, smoothed by 0.1 eV, has peaks of 0.39 at 5.9 eV, 3.8 at 7.8 eV, 3.8 at 8.7 eV and 3.0 at 9.8 eV.", "The shift exceeds the gap that it corrects, so the strength of the absorption near the edge is uncertain. Where that absorption is strong, the index is uncertain too, even at long wavelengths. In a magnet one shift for all transitions is crude, and those within an ion's own shell, which colour many such crystals, are missing. Local fields would lower the index and the absorption most for light polarised perpendicular to its layers. In our tests on four layered semiconductors, that index less the one within the layers was 0.2 to 0.6 too high, so a large birefringence may be half the real one, and a small one many times too small or of the wrong sign.", "The remaining notes are on the crystal's structure and ground state.", "Its opposed V moments are equal, as in an antiferromagnet, and it counts as ferrimagnetic only because no symmetry relates their sites."]}, "run_times": {"this_property": ["HSE06 single point with band energies (76 atoms, 12 k-points, bands at 7 k-points, spin-polarised): 3.9 min on 32 vCPUs (Intel Xeon).", "r²SCAN+rVV10 single point with independent-particle optics (76 atoms, 60 k-points, 30-point k-mesh for the optics, 426 bands, k·p interpolation between the k-points, spin-polarised): 5.6 min on 16 vCPUs (Intel Xeon).", "r²SCAN+rVV10 single point with independent-particle optics (76 atoms, 60 k-points, 1 k-point for the optics, 139 empty bands, spin-polarised): 9.7 min on 16 vCPUs (Intel Xeon).", "Together these used 6.2 vCPU-hours."]}}